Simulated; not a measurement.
{"formula": "Ag3SBr", "space_group": "Cmcm", "property": "band gap", "method": {"name": "HSE06, without phonons or spin–orbit coupling, but for the values that name the coupling", "program": "dft", "known_error": "In our tests on 80 compounds of Cu or Ag, HSE06 missed the measured gap by 0.35 eV on average, and was usually too narrow."}, "notes": ["Coordinates of k are in the reciprocal axes of the conventional cell."], "caution": "The crystal's structure or ground state is in some doubt; see the notes after the results.", "structure": {"cell": {"a": 9.629, "b": 9.574, "c": 9.78}, "sites": [["Ag", "8e", 0.1718, 0, 0], ["Ag", "8f", 0, 0.2945, -0.048], ["Ag", "8g", 0.2201, 0.2828, 0.25], ["S", "8d", 0.25, 0.25, 0], ["Br", "4c", 0, 0.4925, 0.25], ["Br", "4c", 0, 1.0099, 0.25]], "relaxed_in": "r²SCAN", "starting_structure": "a calculated one from the Materials Project"}, "values": {"band_gap_eV": 1.36, "gap_type": "direct", "valence_top_at": "Γ", "conduction_bottom_at": "Γ", "least_direct_gap_eV": 1.36, "band_gap_with_spin_orbit_eV": 1.3}, "measured": ["Measured on Ag3SBr (cubic anti-perovskite, Pm-3m): band gap 0.97 eV (film, photothermal deflection spectroscopy)."], "ground_state": {"method": "r²SCAN", "program": "dft", "energy_above_hull_meV_per_atom": 33, "band_gap_eV": 0.75, "magnetic_order": "none"}, "notes_on_the_results": {"notes": ["The valence bands are as high at the zone-boundary point k = (1, 0, 0), to within 0.01 eV.", "The gap with spin–orbit coupling is HSE06's, less the 0.06 eV that the coupling takes from the gap in r²SCAN on this structure.", "The remaining notes are on the crystal's structure and ground state.", "The crystal's relaxation moved far from the starting structure.", "Another structure of this formula, one from the Materials Project in space group Fmm2, lies 17 meV per atom below the crystal."]}, "run_times": {"this_property": ["HSE06 single point (20 atoms, 32 k-points): 40 s on 16 vCPUs (AMD EPYC).", "r²SCAN+SOC single point with band energies (20 atoms, 32 k-points, with a search for the band edges over many further k-points): 29 s on 16 vCPUs (AMD EPYC).", "Together these used 18 vCPU-minutes.", "Of these, the runs added for a study of the band edges with spin–orbit coupling (methods run: r²SCAN+SOC) used 7.7 vCPU-minutes.", "A calculation may also rest on runs that weren't added for it."]}}